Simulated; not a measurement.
{"material": "amorphous Sb₃₀Si₁₀Se₆₀", "family": "selector and phase-change alloys", "design": {"base": "Se", "second": "Si", "second_percent": 10, "third": "Sb", "third_percent": 30, "fourth": null, "fourth_percent": 0}, "nominal_atomic_percent": {"Sb": 30.0, "Se": 60.0, "Si": 10.0}, "method": "One cell of this glass, which learned potentials quenched from the melt and DFT then relaxed. One cell's values scatter about the glass's. The melts were cooled under a load, which was chosen to bring six trial glasses near their measured densities. So fast a quench leaves more disorder than a real glass has, and the composition may really crystallise or unmix. VASP then calculated the cells in r²SCAN+rVV10 at one k-point, without spin. A cell counts as relaxed if no force is over 0.15 eV/Å. A learned potential proposes how the ions follow a strain or a field, and directions in which it slides are pinned. That can leave one cell's modulus a fifth too high. The moduli are Voigt's averages, an upper bound. Neighbours are counted within 0.4 Å of the sum of their covalent radii but not across four-membered rings, and their means are over the atoms. The mean bond length averages each kind of bond's median. The formation energy is from the elements' crystals and molecules, whose runs had their own cutoff and k-meshes, with no correction. The electrons' responses are plain r²SCAN's. The spectrum is of independent electrons on a finer mesh, with the empty bands raised by HSE06's shift. Tauc's line is fitted where α is 100,000 to 400,000 per cm. The index is at 1550 nm, from that spectrum alone. The index leaves out the defects' absorption, below the Tauc gap or under 0.25 eV in r²SCAN. A nearly gapless cell's index can be a fifth from the others'.", "check_against_measurements": {"summary": "Against measurements on chalcogenide films and glasses, this method's mean error, and its root-mean-square error in a change, were: density 3% low and 4% (32 cases, and 1 with no value); Young's modulus 14% low and 20% (32 cases); index 7% high and 11% (18 cases); dielectric constant κ 4% high and 24% (8 cases, and 2 with no value); Tauc gap 22% low and 29% (27 cases). Over amorphous materials of all sorts, they were 1% high and 2% for 50 bond lengths, and 1% high and 13% for 53 coordination numbers. Between like materials the Tauc gap did no better than predicting no change. There were too few cases to judge dielectric constant κ. No formation energy or thermal conductivity was compared.", "properties": {"density": {"bar": "met", "least_change_taken_as_resolved": "10%"}, "Young's modulus": {"bar": "missed, with an error in a change of 20%, against a bar of 13% and 44% for predicting no change", "least_change_taken_as_resolved": "22%"}, "refractive index": {"bar": "missed, with an error in a change of 11%, against a bar of 3.5% and 22% for predicting no change", "least_change_taken_as_resolved": "13%"}, "mean bond length": {"bar": "missed, with an error in a change of 2.7% among films, against a bar of 2% and 22% for predicting no change", "least_change_taken_as_resolved": "4%"}, "mean coordination number": {"bar": "missed, with an error in a change of 13% (15% among films), against a bar of 10% and 69% for predicting no change", "least_change_taken_as_resolved": "17%"}}, "failed": {"Tauc gap, between like materials": "an error in a change of 29%, against a bar of 9% and 24% for predicting no change"}}, "atoms_in_the_cell": {"Sb": 30, "Se": 60, "Si": 10}, "density_g_per_cm3": 4.782, "youngs_modulus_gpa": 22.341, "mean_coordination": 2.5, "mean_bond_length_angstrom": 2.547, "formation_energy_ev_per_atom": -0.24, "bulk_modulus_gpa": 18.379, "shear_modulus_gpa": 8.61, "failures": [], "structure_from_the_learned_potential": {"cubic_cell_side_angstrom": 14.48, "positions_angstrom": {"Sb": [[9.402, 3.437, 7.189], [10.25, 9.849, 9.967], [8.004, 13.635, 13.467], [12.751, 6.813, 10.609], [3.803, 1.559, 2.34], [4.78, 4.621, 12.583], [3.746, 8.5, 7.154], [0.087, 0.129, 3.555], [9.278, 2.642, 2.803], [4.558, 5.013, 8.728], [4.525, 0.339, 7.881], [0.002, 7.381, 6.701], [11.601, 0.12, 0.902], [1.036, 12.436, 6.16], [7.075, 5.99, 4.177], [0.218, 10.645, 2.075], [3.238, 7.357, 0.448], [6.507, 11.287, 12.661], [0.474, 2.42, 0.144], [10.421, 9.349, 5.31], [7.558, 13.647, 9.005], [3.371, 0.121, 13.031], [9.684, 12.732, 7.201], [10.257, 11.272, 0.471], [11.804, 2.683, 12.139], [7.177, 1.793, 12.031], [12.628, 6.444, 0.231], [2.419, 4.987, 3.874], [3.384, 8.007, 11.081], [5.37, 12.586, 3.456]], "Se": [[2.797, 2.394, 8.255], [7.608, 4.348, 1.675], [5.381, 7.072, 13.319], [3.669, 10.846, 4.445], [14.26, 12.0, 10.451], [6.719, 13.032, 5.739], [9.276, 6.101, 13.577], [11.264, 13.025, 9.274], [3.272, 0.192, 5.487], [10.344, 12.733, 12.776], [14.21, 14.318, 7.355], [7.015, 1.279, 3.266], [14.443, 11.416, 14.016], [9.81, 1.925, 0.321], [12.615, 8.956, 2.294], [3.305, 9.965, 0.483], [5.377, 7.603, 8.989], [1.571, 8.762, 9.194], [14.296, 5.31, 8.934], [8.455, 7.689, 2.686], [3.023, 3.876, 1.466], [1.043, 8.696, 4.524], [0.88, 3.091, 5.009], [6.357, 2.058, 7.036], [0.322, 6.134, 1.718], [5.2, 0.881, 0.246], [7.371, 11.294, 10.227], [1.693, 0.089, 1.398], [2.854, 5.323, 10.789], [12.755, 1.753, 2.664], [11.246, 5.229, 2.116], [9.589, 1.143, 5.853], [2.072, 2.298, 12.54], [1.108, 8.015, 12.732], [8.225, 9.655, 14.113], [11.553, 9.083, 12.624], [2.996, 11.128, 11.661], [9.027, 10.126, 7.485], [13.584, 10.823, 6.96], [13.209, 1.956, 10.104], [6.57, 10.486, 2.513], [6.488, 4.38, 10.64], [13.582, 4.463, 13.072], [9.365, 5.296, 5.325], [5.151, 0.414, 11.085], [4.423, 3.741, 5.024], [10.897, 4.85, 10.221], [6.228, 8.363, 5.643], [13.022, 6.13, 4.953], [8.584, 7.921, 10.717], [13.138, 12.456, 3.098], [2.521, 6.197, 6.831], [11.931, 8.25, 8.672], [4.475, 7.275, 2.836], [9.941, 11.288, 3.982], [11.982, 3.372, 6.857], [8.503, 12.952, 1.463], [13.294, 0.664, 13.403], [8.955, 1.006, 10.336], [2.866, 11.984, 8.101]], "Si": [[12.556, 3.824, 8.988], [2.804, 2.394, 5.961], [1.687, 11.005, 9.768], [7.37, 0.745, 5.452], [5.188, 9.236, 3.798], [13.283, 12.526, 8.432], [1.694, 10.124, 13.346], [13.982, 7.477, 3.406], [9.209, 5.977, 1.39], [9.49, 8.243, 12.745]]}}, "structure_relaxed_by_dft": {"cubic_cell_side_angstrom": 14.44, "positions_angstrom": {"Sb": [[9.202, 3.308, 7.336], [10.387, 9.838, 10.011], [7.817, 13.631, 13.058], [12.845, 6.756, 10.665], [3.781, 1.224, 2.12], [5.27, 4.563, 12.959], [3.609, 8.622, 7.257], [0.29, 0.36, 3.411], [9.179, 2.724, 2.876], [4.237, 4.808, 8.604], [5.417, 14.382, 8.636], [0.028, 7.579, 6.61], [11.475, 0.055, 1.103], [1.068, 13.143, 5.738], [7.013, 6.03, 4.191], [0.097, 10.63, 1.95], [3.219, 7.275, 0.347], [6.273, 11.127, 12.637], [0.554, 2.01, 0.116], [10.867, 9.78, 5.405], [7.88, 13.368, 9.766], [3.54, 0.058, 12.901], [9.475, 12.709, 7.381], [9.97, 11.317, 0.467], [11.758, 2.633, 12.219], [7.549, 2.423, 11.728], [12.581, 6.25, 0.199], [2.328, 4.761, 3.841], [3.674, 7.813, 10.987], [5.393, 12.504, 3.421]], "Se": [[2.568, 2.599, 8.347], [7.512, 4.354, 1.623], [5.451, 7.148, 13.329], [3.703, 10.818, 4.465], [14.11, 11.639, 10.194], [6.69, 12.96, 5.743], [9.379, 6.054, 13.558], [11.293, 13.096, 9.236], [3.284, 0.15, 5.61], [10.147, 12.538, 12.623], [14.184, 14.391, 7.535], [6.901, 1.387, 3.377], [14.256, 11.205, 13.833], [9.715, 1.903, 0.418], [12.428, 8.969, 2.298], [3.138, 9.864, 0.531], [5.378, 7.563, 8.887], [1.635, 8.634, 9.178], [14.239, 5.325, 8.893], [8.479, 7.666, 2.701], [2.928, 3.611, 1.458], [1.017, 8.718, 4.374], [0.779, 2.932, 5.037], [6.281, 1.966, 7.133], [0.288, 6.15, 1.72], [5.389, 1.056, 0.033], [6.54, 11.025, 10.131], [2.075, 14.108, 0.74], [2.911, 5.323, 10.729], [12.462, 1.627, 2.947], [11.188, 5.139, 2.144], [9.547, 1.105, 5.897], [2.026, 2.108, 12.417], [1.174, 7.845, 12.664], [8.104, 9.537, 14.011], [11.547, 9.038, 12.662], [2.869, 11.118, 11.653], [9.132, 10.076, 7.532], [13.217, 10.933, 6.536], [13.264, 2.006, 10.216], [6.566, 10.416, 2.482], [6.687, 4.754, 10.796], [13.67, 4.283, 13.166], [9.217, 5.14, 5.301], [5.236, 1.435, 10.775], [4.328, 3.592, 5.051], [10.922, 4.865, 10.37], [6.278, 8.334, 5.618], [12.964, 6.175, 4.978], [8.641, 7.943, 10.628], [13.195, 12.618, 2.843], [2.443, 6.283, 6.664], [11.989, 8.219, 8.748], [4.362, 7.273, 2.842], [9.835, 11.515, 4.083], [11.828, 3.348, 6.967], [8.141, 13.009, 1.17], [13.09, 0.441, 13.412], [9.241, 1.641, 9.973], [2.936, 11.848, 8.044]], "Si": [[12.512, 3.83, 9.049], [2.736, 2.314, 6.128], [1.752, 10.917, 9.632], [7.316, 0.72, 5.505], [5.179, 9.175, 3.801], [13.208, 12.438, 8.227], [1.629, 9.982, 13.233], [13.845, 7.498, 3.365], [9.163, 5.933, 1.415], [9.487, 8.188, 12.69]]}}, "run_times": ["melt and quench on a learned NEP in LAMMPS, and an anneal on PET-MAD-S 1.6, 6 runs (100 atoms): 1,024 to 1,737 s each on 4 vCPUs (AMD EPYC).", "r²SCAN+rVV10 relaxation in VASP, 6 runs (100 atoms): 1,079 to 2,286 s each on 16 vCPUs (AMD EPYC, Intel Xeon).", "r²SCAN response to a field in VASP, 4 runs (100 atoms): 1,069 to 3,049 s each on 16 vCPUs (AMD EPYC, Intel Xeon).", "r²SCAN+rVV10 force constants in VASP, with no result: 327 s on 16 vCPUs (AMD EPYC).", "r²SCAN+rVV10 elastic constants in VASP, 6 runs (100 atoms): 741 to 1,236 s each on 16 vCPUs (AMD EPYC, Intel Xeon).", "HSE06 levels in VASP, 4 runs (100 atoms): 178 to 318 s each on 16 vCPUs (AMD EPYC, Intel Xeon).", "r²SCAN optical spectrum in VASP, 4 runs (100 atoms): 430 to 716 s each on 16 vCPUs (AMD EPYC).", "r²SCAN+rVV10 force constants in VASP, 3 runs (100 atoms): 452 to 773 s each on 16 vCPUs (AMD EPYC, Intel Xeon)."]}